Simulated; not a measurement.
{"material": "amorphous SiO₂/largely crystalline HfO₂ with an oxide layer of 75% Y and 25% Ta", "family": "dipole layers between amorphous silica and largely crystalline hafnia", "design": {"dopant": "Y", "codopant": "Ta", "share": 25}, "added_cations_1e14_per_cm2": {"Ta": 1.81, "Y": 5.44}, "method": "Learned potentials made this structure. NEP89 quenched the two films, and PET-MAD relaxed them, and then, with every mass set to 25 u, melted the middle of the stack at 5000 K, held it at 3200 K for 4.5 ps, cooled it to 1400 K in 9 ps and then to 100 K, and relaxed it. r²SCAN at 500 eV (PAW, Γ point, dipole correction) then relaxed it for up to 12 steps, towards 0.12 eV/Å. Atoms tagged 0 stayed where the potentials put them, and those tagged 2 moved as one body. The undoped stacks' and crystalline oxides' values were calculated beforehand in the DFT code, with the same PAW files. A threshold shift is the vacuum step of a blank, which is the same stack with a layer of HfO₂, less this stack's.", "check_against_measurements": "This method missed its check: for six elements, differences between mean shifts were 0.32 V off, where 0.25 was allowed and predicting no change gives 0.44. That supports a large change's direction, and not its size. The other quantities are unchecked. Measured with Y alone, in other stacks: −0.14 V for 0.1 nm of its oxide, and −0.22 V for 0.7 nm (Zheng et al., IEEE Transactions on Electron Devices, 2022).", "limits": "There is no silicon channel, gate metal or fixed charge, and the layer was put at the interface by hand. The potentials have no explicit long-range electrostatics. PET-MAD's energies favour large dipoles more than r²SCAN's do, so it probably exaggerates differences between layers. The slab's free faces can set its gap. The melt's height is fixed by an assumed volume for each oxide, which the added thickness mostly repeats.", "note": "This is one small glass. Its step scatters from glass to glass by 0.6 to 1.2 V, depending on the layer, so only the mean of many is a prediction. A state's shares are as the DFT code divides it among the atoms, and another division would give other shares.", "zero_of_the_shifts": "The blank only adds HfO₂ to HfO₂, which should shift nothing, yet its vacuum step lies 0.26 ± 0.05 V from that of the stack with no layer, for an unknown cause. So the zero of these shifts is unsure by about that much, and those from the blank were mostly more negative than the measured ones. This layer's mean shift is negative from the blank and positive from the stack with no layer, so the calculation doesn't show which way it moves a threshold.", "threshold_shift_of_all_cells_V": {"mean": -0.205, "standard_error": 0.072, "cells": 128, "mean_from_the_stack_with_no_layer": 0.06}, "r2SCAN": {"vacuum_step_hafnia_less_silica_eV": -1.997, "slab_gap_eV": 3.973, "highest_filled_state_shares": {"O": 0.95, "Si": 0.04, "Hf": 0.0, "Y": 0.01, "Ta": 0.0}, "lowest_empty_state_shares": {"O": 0.4, "Si": 0.0, "Hf": 0.59, "Y": 0.0, "Ta": 0.0}, "threshold_shift_V": 0.353, "largest_force_left_eV_per_angstrom": 0.086, "dopants": {"Ta": {"effective_coordination_number": 4.9, "oxygen_bond_angstrom": 1.943, "share_of_its_oxygens_on_Si": 0.09, "share_of_its_oxygens_on_Hf": 0.45}, "Y": {"effective_coordination_number": 4.77, "oxygen_bond_angstrom": 2.241, "share_of_its_oxygens_on_Si": 0.24, "share_of_its_oxygens_on_Hf": 0.6}}, "Si_O_Si_bridges": 45, "oxygens_on_one_Si": 6, "O_O_bonds": 0}, "structure_from_the_learned_potentials": {"cell_angstrom": [10.5, 10.5, 29.0], "elements": "O Si Si O O Si Si O O Si O O Si O O O O O Si O O O O O O O O O Si O O Si O O O Si Si O O O Si O O O Si O O Si O O Si Si Si O Si O O O O Si O O Si Si Si O Si Si O O O O O O Hf O Hf Hf O O O O Hf Hf O Hf O O O O O O Hf Hf O O Hf Hf O O Hf O O Hf Hf O O O O Hf Hf O O Hf O O Hf O O O O O Hf O O Hf O Hf O Hf O O O O Hf O O O Hf O O O O Hf Y O Ta O O Y Y O Y O O O O Ta O O Y Y O O O O", "tags": "0111010000010110100011110101010100000000111101111010001110010101110110011122112221212211122212112211221222211112112111221212121112222212112211211111111111111111111111", "positions_angstrom": [[0.079, 10.281, 7.557], [5.257, 1.421, 13.297], [7.57, 2.86, 11.919], [0.812, 3.605, 9.691], [1.404, 2.57, 7.353], [6.452, 3.395, 9.02], [5.028, 10.358, 6.921], [2.867, 2.865, 5.243], [10.083, 4.404, 7.577], [9.795, 4.608, 5.965], [2.537, 8.238, 8.325], [7.237, 4.072, 12.888], [1.362, 2.436, 5.732], [9.0, 8.196, 11.582], [4.383, 10.417, 10.726], [9.0, 10.304, 5.398], [6.7, 1.588, 12.552], [5.268, 10.115, 8.5], [1.043, 3.939, 8.153], [8.203, 4.44, 5.614], [8.787, 9.131, 9.093], [9.069, 2.278, 12.12], [1.024, 2.005, 11.777], [0.723, 8.799, 10.226], [4.459, 1.349, 6.618], [10.164, 10.352, 12.216], [0.972, 0.906, 5.341], [5.074, 7.746, 9.715], [0.024, 10.211, 5.919], [2.378, 4.344, 11.536], [4.045, 9.175, 6.388], [4.292, 1.556, 10.563], [6.815, 3.069, 7.397], [0.403, 8.743, 5.398], [2.076, 5.134, 7.758], [9.358, 0.05, 8.609], [3.682, 5.298, 7.98], [0.218, 3.483, 5.205], [10.279, 6.094, 5.515], [7.656, 1.917, 5.278], [5.998, 6.35, 10.032], [3.171, 6.76, 11.969], [5.069, 2.236, 14.73], [5.327, 2.303, 9.55], [0.621, 7.326, 6.138], [6.09, 5.006, 9.04], [4.265, 2.034, 12.147], [5.327, 9.346, 9.914], [6.776, 9.398, 10.67], [2.228, 7.192, 5.928], [0.02, 8.818, 11.703], [4.264, 2.882, 6.089], [7.805, 0.562, 6.143], [8.265, 0.832, 7.688], [10.111, 1.286, 11.44], [7.506, 6.966, 9.808], [7.495, 3.172, 10.288], [6.435, 10.212, 6.139], [4.238, 3.925, 7.346], [2.672, 5.799, 10.816], [4.31, 6.599, 7.226], [1.378, 6.411, 10.006], [3.308, 7.849, 6.936], [1.814, 3.01, 10.806], [1.164, 7.715, 9.042], [9.812, 0.963, 9.873], [7.058, 3.302, 5.826], [8.004, 8.402, 10.298], [5.766, 5.964, 11.549], [5.545, 3.432, 5.209], [0.199, 7.421, 7.723], [5.069, 10.367, 13.701], [1.774, 4.226, 19.761], [5.64, 7.505, 14.408], [4.28, 3.786, 22.27], [0.399, 3.789, 23.744], [1.782, 9.276, 16.655], [1.739, 2.082, 19.844], [5.696, 5.541, 21.787], [3.166, 5.536, 21.982], [2.84, 0.285, 23.792], [1.473, 7.371, 15.75], [6.944, 2.035, 23.37], [0.184, 5.472, 19.48], [8.418, 5.537, 21.982], [6.945, 9.035, 23.37], [0.539, 8.978, 18.446], [10.481, 10.128, 15.827], [2.177, 3.374, 16.103], [8.09, 7.285, 23.794], [5.649, 3.789, 23.742], [5.693, 2.039, 21.784], [8.694, 2.107, 19.166], [1.695, 9.034, 23.371], [7.465, 8.897, 18.753], [5.626, 5.794, 18.922], [1.695, 5.535, 23.372], [4.282, 7.286, 22.271], [7.025, 3.348, 19.695], [7.286, 9.934, 15.28], [1.695, 2.035, 23.37], [0.399, 0.289, 23.743], [9.451, 3.886, 20.145], [9.532, 3.786, 22.27], [9.531, 7.288, 22.27], [0.398, 7.291, 23.746], [0.444, 2.04, 21.786], [0.264, 2.022, 18.552], [9.929, 4.072, 15.471], [3.668, 2.073, 16.52], [3.446, 5.606, 19.639], [3.167, 9.035, 21.982], [4.017, 7.479, 20.212], [9.262, 8.973, 19.427], [8.09, 0.285, 23.792], [9.06, 7.011, 15.57], [7.249, 5.282, 19.844], [3.284, 5.659, 17.651], [2.84, 7.283, 23.794], [3.166, 2.038, 21.981], [9.356, 7.079, 20.162], [8.417, 9.037, 21.982], [1.954, 5.415, 16.245], [2.841, 3.785, 23.795], [3.621, 5.727, 14.97], [9.531, 0.287, 22.269], [9.247, 0.359, 20.118], [5.605, 9.679, 18.495], [4.744, 0.274, 20.011], [4.28, 0.287, 22.269], [5.648, 0.29, 23.743], [0.446, 5.541, 21.787], [8.417, 2.037, 21.98], [5.648, 7.289, 23.745], [2.312, 8.806, 19.845], [0.445, 9.039, 21.786], [3.291, 2.04, 18.553], [5.35, 2.908, 17.4], [6.946, 5.535, 23.371], [5.696, 9.039, 21.787], [1.667, 6.827, 19.721], [1.941, 0.205, 20.299], [8.091, 3.785, 23.794], [5.256, 2.205, 19.399], [5.303, 6.1, 16.737], [2.875, 2.092, 10.01], [8.848, 5.338, 16.303], [4.328, 3.832, 20.235], [8.68, 2.269, 17.172], [2.72, 7.573, 13.866], [5.699, 5.379, 13.498], [0.663, 8.205, 13.041], [9.273, 8.93, 14.626], [3.747, 5.463, 9.61], [3.432, 9.058, 15.309], [2.189, 0.754, 16.386], [0.298, 5.45, 17.487], [5.438, 9.18, 15.228], [8.344, 5.477, 18.21], [7.025, 5.073, 15.737], [0.275, 2.026, 16.318], [6.815, 1.62, 16.304], [5.558, 8.22, 16.988], [6.841, 1.001, 18.596], [3.229, 9.139, 18.151], [5.101, 0.25, 16.76]]}, "structure_after_r2SCAN": {"cell_angstrom": [10.5, 10.5, 29.0], "elements": "O Si Si O O Si Si O O Si O O Si O O O O O Si O O O O O O O O O Si O O Si O O O Si Si O O O Si O O O Si O O Si O O Si Si Si O Si O O O O Si O O Si Si Si O Si Si O O O O O O Hf O Hf Hf O O O O Hf Hf O Hf O O O O O O Hf Hf O O Hf Hf O O Hf O O Hf Hf O O O O Hf Hf O O Hf O O Hf O O O O O Hf O O Hf O Hf O Hf O O O O Hf O O O Hf O O O O Hf Y O Ta O O Y Y O Y O O O O Ta O O Y Y O O O O", "tags": "0111010000010110100011110101010100000000111101111010001110010101110110011122112221212211122212112211221222211112112111221212121112222212112211211111111111111111111111", "positions_angstrom": [[0.079, 10.281, 7.557], [5.576, 1.691, 13.097], [7.892, 3.114, 11.711], [0.843, 3.582, 9.693], [1.404, 2.57, 7.353], [6.556, 3.481, 8.977], [5.028, 10.358, 6.921], [2.867, 2.865, 5.243], [10.083, 4.404, 7.577], [9.795, 4.608, 5.965], [2.537, 8.238, 8.325], [7.682, 4.344, 12.681], [1.362, 2.436, 5.732], [9.08, 8.231, 11.579], [4.435, 10.5, 10.716], [9.0, 10.304, 5.398], [6.938, 1.891, 12.256], [5.268, 10.115, 8.5], [1.043, 3.939, 8.153], [8.203, 4.44, 5.614], [8.774, 9.144, 9.106], [9.354, 2.465, 11.98], [1.259, 1.883, 11.658], [0.75, 8.851, 10.155], [4.459, 1.349, 6.618], [10.18, 10.408, 12.17], [0.972, 0.906, 5.341], [5.103, 7.786, 9.709], [0.024, 10.211, 5.919], [2.374, 4.404, 11.533], [4.045, 9.175, 6.388], [4.42, 1.645, 10.508], [6.815, 3.069, 7.397], [0.403, 8.743, 5.398], [2.076, 5.134, 7.758], [9.358, 0.05, 8.609], [3.682, 5.298, 7.98], [0.218, 3.483, 5.205], [10.279, 6.094, 5.515], [7.656, 1.917, 5.278], [6.0, 6.382, 10.006], [3.15, 6.938, 11.765], [5.505, 2.579, 14.484], [5.54, 2.332, 9.567], [0.621, 7.326, 6.138], [6.102, 5.068, 8.982], [4.421, 2.179, 12.064], [5.357, 9.385, 9.924], [6.794, 9.411, 10.712], [2.228, 7.192, 5.928], [0.093, 8.871, 11.636], [4.264, 2.882, 6.089], [7.805, 0.562, 6.143], [8.265, 0.832, 7.688], [10.266, 1.323, 11.355], [7.528, 6.974, 9.885], [7.751, 3.374, 10.097], [6.435, 10.212, 6.139], [4.238, 3.925, 7.346], [2.649, 5.839, 10.766], [4.31, 6.599, 7.226], [1.326, 6.4, 9.965], [3.308, 7.849, 6.936], [1.93, 3.049, 10.76], [1.164, 7.716, 9.019], [9.87, 0.978, 9.827], [7.058, 3.302, 5.826], [8.031, 8.419, 10.336], [5.695, 5.934, 11.494], [5.545, 3.432, 5.209], [0.199, 7.421, 7.723], [5.483, 10.644, 13.51], [2.301, 4.545, 19.437], [6.205, 7.752, 14.244], [4.828, 4.12, 21.929], [0.946, 4.123, 23.404], [2.257, 9.579, 16.383], [2.246, 2.403, 19.517], [6.243, 5.875, 21.446], [3.714, 5.87, 21.641], [3.388, 0.619, 23.452], [1.925, 7.673, 15.505], [7.491, 2.369, 23.03], [0.718, 5.807, 19.184], [8.965, 5.87, 21.642], [7.492, 9.369, 23.03], [1.061, 9.299, 18.158], [10.939, 10.464, 15.6], [2.695, 3.656, 15.84], [8.637, 7.619, 23.453], [6.197, 4.123, 23.402], [6.241, 2.373, 21.444], [9.219, 2.459, 18.82], [2.243, 9.368, 23.031], [8.026, 9.245, 18.411], [6.124, 6.103, 18.614], [2.242, 5.869, 23.032], [4.829, 7.62, 21.931], [7.558, 3.683, 19.39], [7.728, 10.288, 15.042], [2.242, 2.369, 23.03], [0.946, 0.623, 23.403], [9.996, 4.201, 19.816], [10.08, 4.12, 21.93], [10.078, 7.622, 21.93], [0.946, 7.625, 23.406], [0.992, 2.374, 21.446], [0.779, 2.328, 18.211], [10.607, 4.486, 15.154], [4.164, 2.351, 16.252], [3.965, 5.932, 19.301], [3.715, 9.369, 21.642], [4.564, 7.817, 19.873], [9.796, 9.317, 19.128], [8.638, 0.619, 23.452], [9.488, 7.303, 15.398], [7.754, 5.613, 19.54], [3.765, 5.949, 17.322], [3.387, 7.617, 23.454], [3.714, 2.372, 21.64], [9.887, 7.417, 19.839], [8.964, 9.371, 21.642], [2.401, 5.678, 15.923], [3.388, 4.119, 23.455], [4.052, 6.026, 14.662], [10.078, 0.621, 21.928], [9.77, 0.709, 19.788], [6.151, 10.017, 18.201], [5.282, 0.608, 19.701], [4.827, 0.621, 21.929], [6.196, 0.624, 23.402], [0.993, 5.875, 21.447], [8.964, 2.371, 21.64], [6.196, 7.623, 23.405], [2.845, 9.138, 19.536], [0.993, 9.373, 21.446], [3.814, 2.344, 18.269], [5.862, 3.229, 17.102], [7.493, 5.869, 23.031], [6.243, 9.373, 21.447], [2.199, 7.159, 19.41], [2.452, 0.538, 19.997], [8.638, 4.119, 23.454], [5.79, 2.547, 19.075], [5.806, 6.418, 16.473], [3.056, 2.264, 9.91], [9.371, 5.602, 16.037], [4.862, 4.163, 19.902], [9.18, 2.727, 16.826], [3.041, 7.869, 13.612], [6.129, 5.549, 13.438], [0.86, 8.367, 12.944], [9.664, 9.251, 14.48], [3.743, 5.466, 9.596], [3.921, 9.295, 15.052], [2.691, 1.042, 16.053], [0.784, 5.778, 17.213], [5.902, 9.449, 14.995], [8.84, 5.789, 17.925], [7.536, 5.293, 15.489], [0.804, 2.349, 15.989], [7.322, 1.969, 15.994], [6.043, 8.529, 16.766], [7.391, 1.341, 18.259], [3.717, 9.481, 17.839], [5.596, 0.564, 16.484]]}, "run_times": ["melt and quench of 2 cells with the learned potential PET-MAD, 64 runs (166 atoms): 3,038 to 5,411 s each on 4 vCPUs (AMD EPYC).", "r²SCAN relaxation, 128 runs (166 atoms): 117 to 782 s each on 16 vCPUs (AMD EPYC, Intel Xeon).", "HSE06 single point, 4 runs (166 atoms): 373 to 841 s each on 16 vCPUs (AMD EPYC, Intel Xeon)."]}